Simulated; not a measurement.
{"material": "amorphous SiO₂/largely crystalline HfO₂ with an oxide layer of 75% V and 25% Ca", "family": "dipole layers between amorphous silica and largely crystalline hafnia", "design": {"dopant": "Ca", "codopant": "V", "share": 75}, "added_cations_1e14_per_cm2": {"Ca": 1.81, "V": 5.44}, "method": "Learned potentials made this structure. NEP89 quenched the two films, and PET-MAD relaxed them, and then, with every mass set to 25 u, melted the middle of the stack at 5000 K, held it at 3200 K for 4.5 ps, cooled it to 1400 K in 9 ps and then to 100 K, and relaxed it. r²SCAN at 500 eV (PAW, Γ point, dipole correction) then relaxed it for up to 12 steps, towards 0.12 eV/Å. Atoms tagged 0 stayed where the potentials put them, and those tagged 2 moved as one body. The undoped stacks' and crystalline oxides' values were calculated beforehand in the DFT code, with the same PAW files. A threshold shift is the vacuum step of a blank, which is the same stack with a layer of HfO₂, less this stack's.", "check_against_measurements": "This method missed its check: for six elements, differences between mean shifts were 0.32 V off, where 0.25 was allowed and predicting no change gives 0.44. That supports a large change's direction, and not its size. The other quantities are unchecked. No measured shift was compared for Ca. No measured shift was compared for V.", "limits": "There is no silicon channel, gate metal or fixed charge, and the layer was put at the interface by hand. The potentials have no explicit long-range electrostatics. PET-MAD's energies favour large dipoles more than r²SCAN's do, so it probably exaggerates differences between layers. The slab's free faces can set its gap. The melt's height is fixed by an assumed volume for each oxide, which the added thickness mostly repeats.", "note": "This is one small glass. Its step scatters from glass to glass by 0.6 to 1.2 V, depending on the layer, so only the mean of many is a prediction. A state's shares are as the DFT code divides it among the atoms, and another division would give other shares.", "zero_of_the_shifts": "The blank only adds HfO₂ to HfO₂, which should shift nothing, yet its vacuum step lies 0.26 ± 0.05 V from that of the stack with no layer, for an unknown cause. So the zero of these shifts is unsure by about that much, and those from the blank were mostly more negative than the measured ones.", "threshold_shift_of_all_cells_V": {"mean": -0.392, "standard_error": 0.072, "cells": 125, "mean_from_the_stack_with_no_layer": -0.116}, "r2SCAN": {"vacuum_step_hafnia_less_silica_eV": -1.647, "slab_gap_eV": 2.349, "highest_filled_state_shares": {"Si": 0.01, "O": 0.96, "Hf": 0.01, "V": 0.02, "Ca": 0.0}, "lowest_empty_state_shares": {"Si": 0.0, "O": 0.27, "Hf": 0.03, "V": 0.7, "Ca": 0.0}, "threshold_shift_V": 0.139, "largest_force_left_eV_per_angstrom": 0.076, "dopants": {"Ca": {"effective_coordination_number": 5.57, "oxygen_bond_angstrom": 2.369, "share_of_its_oxygens_on_Si": 0.17, "share_of_its_oxygens_on_Hf": 0.83}, "V": {"effective_coordination_number": 3.76, "oxygen_bond_angstrom": 1.709, "share_of_its_oxygens_on_Si": 0.13, "share_of_its_oxygens_on_Hf": 0.78}}, "Si_O_Si_bridges": 45, "oxygens_on_one_Si": 6, "O_O_bonds": 0}, "structure_from_the_learned_potentials": {"cell_angstrom": [10.5, 10.5, 30.0], "elements": "Si O O O O O O Si O Si O O Si O Si Si O O O O O O O Si O Si Si Si O Si O O Si O Si O O O Si Si O O O O O O Si Si O O O O O O Si Si O O O O O Si Si O O O O Si O Si O Si O Hf Hf O Hf Hf Hf O O Hf Hf O O Hf Hf O Hf O O O O O O O Hf O Hf Hf O O O Hf O O O O O O Hf O O Hf O O O Hf O O O Hf O O O Hf O Hf O O O O O O O Hf Hf O Hf Hf O O O O O O O O V Ca O Ca O O O V V O O V O O O V O O O O V", "tags": "0001010101010001011001101010100111000001011010011110001100101100101111101222212122212212112121222111122122112211111112222221122111212121122121111111111111111111111111111", "positions_angstrom": [[4.192, 7.309, 6.393], [10.113, 2.678, 7.069], [5.676, 0.878, 5.271], [3.781, 8.732, 12.329], [7.445, 2.252, 6.777], [5.696, 6.845, 12.267], [2.158, 2.069, 6.548], [5.287, 8.39, 11.906], [2.629, 6.923, 6.166], [0.328, 2.785, 12.122], [1.363, 6.406, 8.494], [2.058, 7.176, 10.915], [7.486, 5.762, 8.728], [6.693, 7.176, 8.615], [5.198, 10.013, 6.09], [8.36, 0.319, 9.881], [8.448, 8.192, 6.527], [7.79, 5.098, 10.163], [10.364, 5.642, 10.505], [10.499, 6.681, 6.126], [5.989, 3.708, 5.403], [3.517, 2.934, 10.522], [9.481, 10.492, 10.992], [3.377, 1.341, 7.343], [1.783, 7.734, 13.534], [1.363, 6.176, 6.866], [10.299, 9.137, 11.296], [5.959, 2.256, 6.154], [6.247, 9.507, 12.564], [1.162, 3.162, 7.229], [6.44, 9.789, 7.112], [5.835, 3.623, 14.522], [0.793, 6.832, 9.937], [0.156, 2.157, 13.61], [8.837, 1.728, 7.374], [5.156, 6.067, 6.034], [8.263, 9.516, 8.93], [6.666, 4.734, 7.774], [5.213, 7.354, 9.231], [2.581, 4.358, 13.137], [4.788, 8.552, 5.487], [4.946, 1.281, 11.987], [4.78, 5.987, 10.031], [4.737, 2.256, 7.254], [6.971, 0.614, 10.608], [1.644, 3.34, 8.785], [6.424, 5.077, 6.18], [6.386, 0.552, 12.091], [5.52, 9.682, 18.945], [1.311, 9.537, 11.733], [3.457, 2.963, 13.154], [8.926, 6.031, 8.044], [8.643, 1.626, 8.982], [3.774, 10.405, 6.76], [4.433, 2.78, 11.827], [4.909, 5.569, 11.609], [4.245, 7.67, 7.991], [7.83, 5.786, 5.679], [5.305, 8.563, 10.286], [1.404, 4.589, 6.543], [1.224, 4.147, 12.326], [9.08, 4.904, 11.152], [8.938, 6.659, 6.534], [8.978, 0.225, 6.762], [9.616, 8.266, 12.48], [2.813, 1.052, 8.841], [1.157, 1.898, 10.997], [2.234, 2.246, 9.826], [9.455, 3.339, 11.427], [2.261, 8.276, 12.117], [10.407, 8.201, 9.954], [8.029, 9.513, 7.319], [4.119, 7.038, 17.895], [9.495, 1.465, 24.302], [4.247, 9.298, 23.201], [0.748, 7.859, 24.726], [5.996, 1.463, 24.302], [0.635, 7.02, 18.408], [9.495, 6.714, 24.301], [6.396, 6.983, 19.547], [2.497, 8.181, 22.908], [7.745, 9.301, 23.204], [2.497, 6.711, 24.298], [4.267, 4.144, 21.072], [0.743, 5.418, 24.668], [0.746, 4.047, 23.199], [0.859, 3.022, 18.537], [7.741, 5.421, 24.674], [7.816, 6.819, 18.171], [0.72, 9.886, 21.02], [7.747, 2.613, 24.728], [9.43, 7.976, 17.128], [5.996, 2.933, 22.913], [7.467, 9.692, 16.822], [7.747, 7.862, 24.729], [4.246, 7.859, 24.727], [7.745, 4.051, 23.202], [2.077, 7.087, 19.784], [4.13, 8.1, 19.575], [6.058, 0.162, 20.641], [8.252, 2.599, 15.305], [2.496, 2.931, 22.907], [4.244, 2.61, 24.727], [1.819, 6.609, 15.074], [7.741, 0.172, 24.677], [9.484, 0.212, 22.717], [10.338, 6.284, 14.694], [2.324, 4.633, 14.706], [0.749, 2.609, 24.726], [2.492, 0.207, 22.716], [2.59, 5.271, 20.584], [7.525, 1.529, 20.381], [4.268, 6.618, 20.872], [9.293, 0.46, 20.591], [5.801, 3.815, 19.026], [1.875, 1.467, 19.844], [4.32, 1.9, 17.708], [0.747, 9.297, 23.2], [9.495, 8.185, 22.913], [5.991, 0.21, 22.717], [0.743, 0.168, 24.67], [4.246, 4.048, 23.2], [2.493, 5.457, 22.715], [4.776, 9.168, 16.289], [7.776, 9.609, 21.072], [5.996, 6.711, 24.302], [5.99, 5.46, 22.715], [5.933, 5.311, 20.598], [7.92, 7.418, 14.409], [7.599, 4.27, 21.043], [4.247, 0.168, 24.672], [9.607, 2.838, 17.458], [5.997, 8.184, 22.913], [4.155, 9.605, 21.125], [9.484, 5.461, 22.716], [10.206, 2.075, 15.605], [5.729, 0.274, 17.172], [9.496, 2.935, 22.913], [2.496, 1.462, 24.3], [7.994, 2.934, 18.834], [4.246, 5.417, 24.671], [9.418, 7.137, 19.447], [4.624, 1.635, 20.31], [0.965, 4.261, 21.085], [1.56, 7.492, 16.763], [2.892, 3.834, 18.971], [2.624, 9.568, 19.198], [5.548, 1.219, 15.369], [4.87, 7.468, 16.405], [9.541, 5.186, 20.497], [9.967, 0.142, 15.958], [3.663, 2.812, 15.589], [8.121, 4.941, 18.441], [6.48, 6.915, 16.632], [7.029, 1.636, 17.783], [4.369, 2.842, 19.153], [6.74, 2.275, 14.616], [5.48, 4.037, 11.734], [3.95, 6.733, 15.21], [9.162, 6.92, 13.581], [9.816, 2.35, 19.845], [9.449, 10.212, 18.704], [0.625, 5.047, 18.512], [2.301, 0.018, 20.553], [1.458, 2.444, 16.651], [3.486, 5.478, 12.405], [7.241, 1.448, 13.117], [8.639, 5.566, 12.554], [9.107, 9.665, 17.11]]}, "structure_after_r2SCAN": {"cell_angstrom": [10.5, 10.5, 30.0], "elements": "Si O O O O O O Si O Si O O Si O Si Si O O O O O O O Si O Si Si Si O Si O O Si O Si O O O Si Si O O O O O O Si Si O O O O O O Si Si O O O O O Si Si O O O O Si O Si O Si O Hf Hf O Hf Hf Hf O O Hf Hf O O Hf Hf O Hf O O O O O O O Hf O Hf Hf O O O Hf O O O O O O Hf O O Hf O O O Hf O O O Hf O O O Hf O Hf O O O O O O O Hf Hf O Hf Hf O O O O O O O O V Ca O Ca O O O V V O O V O O O V O O O O V", "tags": "0001010101010001011001101010100111000001011010011110001100101100101111101222212122212212112121222111122122112211111112222221122111212121122121111111111111111111111111111", "positions_angstrom": [[4.192, 7.309, 6.393], [10.113, 2.678, 7.069], [5.676, 0.878, 5.271], [3.819, 8.804, 12.264], [7.445, 2.252, 6.777], [5.727, 6.894, 12.267], [2.158, 2.069, 6.548], [5.327, 8.436, 11.882], [2.629, 6.923, 6.166], [0.373, 2.849, 12.155], [1.363, 6.406, 8.494], [2.05, 7.201, 10.955], [7.486, 5.762, 8.728], [6.693, 7.176, 8.615], [5.198, 10.013, 6.09], [8.361, 0.321, 9.878], [8.448, 8.192, 6.527], [7.797, 5.125, 10.179], [10.364, 5.695, 10.528], [10.499, 6.681, 6.126], [5.989, 3.708, 5.403], [3.538, 2.933, 10.53], [9.492, 10.506, 10.984], [3.377, 1.341, 7.343], [1.888, 7.887, 13.583], [1.363, 6.176, 6.866], [10.345, 9.171, 11.259], [5.959, 2.256, 6.154], [6.279, 9.542, 12.571], [1.162, 3.162, 7.229], [6.44, 9.789, 7.112], [5.954, 3.693, 14.528], [0.809, 6.86, 9.938], [0.234, 2.221, 13.653], [8.837, 1.728, 7.374], [5.156, 6.067, 6.034], [8.263, 9.516, 8.93], [6.666, 4.734, 7.774], [5.213, 7.354, 9.231], [2.629, 4.408, 13.172], [4.788, 8.552, 5.487], [4.994, 1.334, 12.032], [4.766, 6.011, 10.053], [4.737, 2.256, 7.254], [6.995, 0.649, 10.634], [1.644, 3.34, 8.785], [6.424, 5.077, 6.18], [6.426, 0.593, 12.123], [5.625, 9.756, 19.019], [1.348, 9.6, 11.694], [3.505, 3.017, 13.178], [8.926, 6.031, 8.044], [8.643, 1.626, 8.982], [3.774, 10.405, 6.76], [4.457, 2.818, 11.836], [4.932, 5.615, 11.631], [4.245, 7.67, 7.991], [7.83, 5.786, 5.679], [5.352, 8.582, 10.264], [1.404, 4.589, 6.543], [1.279, 4.205, 12.354], [9.084, 4.959, 11.182], [8.938, 6.659, 6.534], [8.978, 0.225, 6.762], [9.714, 8.271, 12.452], [2.813, 1.052, 8.841], [1.173, 1.95, 11.02], [2.247, 2.255, 9.83], [9.485, 3.406, 11.493], [2.295, 8.347, 12.11], [10.453, 8.248, 9.912], [8.029, 9.513, 7.319], [4.261, 7.181, 17.937], [9.62, 1.524, 24.404], [4.372, 9.357, 23.303], [0.874, 7.918, 24.828], [6.121, 1.522, 24.405], [0.745, 7.028, 18.443], [9.62, 6.773, 24.403], [6.544, 7.011, 19.641], [2.622, 8.241, 23.011], [7.87, 9.36, 23.306], [2.622, 6.77, 24.4], [4.384, 4.186, 21.175], [0.868, 5.478, 24.77], [0.871, 4.107, 23.302], [0.966, 3.06, 18.589], [7.866, 5.48, 24.777], [7.934, 6.86, 18.246], [0.838, 9.952, 21.124], [7.872, 2.672, 24.83], [9.552, 8.022, 17.182], [6.122, 2.993, 23.015], [7.617, 9.806, 16.886], [7.872, 7.922, 24.831], [4.37, 7.918, 24.829], [7.87, 4.11, 23.304], [2.194, 7.099, 19.813], [4.217, 8.158, 19.655], [6.179, 0.203, 20.732], [8.374, 2.645, 15.336], [2.621, 2.99, 23.01], [4.369, 2.669, 24.829], [1.933, 6.694, 15.073], [7.866, 0.231, 24.779], [9.609, 0.271, 22.819], [10.456, 6.35, 14.664], [2.398, 4.704, 14.742], [0.874, 2.669, 24.828], [2.617, 0.266, 22.818], [2.712, 5.315, 20.689], [7.64, 1.56, 20.442], [4.384, 6.661, 20.932], [9.411, 0.492, 20.676], [5.896, 3.862, 19.122], [2.007, 1.525, 19.952], [4.418, 1.949, 17.811], [0.872, 9.357, 23.302], [9.62, 8.245, 23.015], [6.116, 0.27, 22.819], [0.868, 0.228, 24.772], [4.371, 4.108, 23.302], [2.618, 5.516, 22.817], [4.94, 9.248, 16.284], [7.896, 9.656, 21.166], [6.121, 6.77, 24.404], [6.115, 5.519, 22.817], [6.056, 5.35, 20.692], [8.047, 7.544, 14.461], [7.724, 4.323, 21.144], [4.372, 0.227, 24.774], [9.718, 2.857, 17.514], [6.122, 8.243, 23.015], [4.286, 9.636, 21.22], [9.609, 5.52, 22.818], [10.331, 2.127, 15.658], [5.849, 0.343, 17.243], [9.621, 2.994, 23.015], [2.621, 1.521, 24.402], [8.119, 2.971, 18.905], [4.371, 5.476, 24.773], [9.541, 7.187, 19.505], [4.732, 1.678, 20.422], [1.073, 4.337, 21.186], [1.675, 7.492, 16.801], [2.995, 3.885, 19.074], [2.725, 9.63, 19.299], [5.658, 1.327, 15.456], [5.012, 7.551, 16.431], [9.651, 5.263, 20.6], [10.146, 0.19, 16.041], [3.772, 2.885, 15.634], [8.22, 4.982, 18.517], [6.61, 6.975, 16.69], [7.121, 1.719, 17.845], [4.471, 2.883, 19.259], [6.85, 2.344, 14.653], [5.493, 4.081, 11.741], [4.068, 6.808, 15.252], [9.236, 6.978, 13.593], [9.941, 2.369, 19.91], [9.577, 10.244, 18.782], [0.699, 5.064, 18.558], [2.423, 0.08, 20.658], [1.585, 2.517, 16.707], [3.523, 5.543, 12.453], [7.294, 1.461, 13.167], [8.641, 5.639, 12.583], [9.255, 9.716, 17.174]]}, "run_times": ["melt and quench of 2 cells with the learned potential PET-MAD, 64 runs (169 atoms): 3,159 to 12,857 s each on 4 vCPUs (AMD EPYC, Intel Xeon).", "r²SCAN relaxation, 128 runs (169 atoms): 112 to 1,063 s each on 16 vCPUs (AMD EPYC, Intel Xeon).", "HSE06 single point, 4 runs (169 atoms): 953 to 1,256 s each on 16 vCPUs (AMD EPYC, Intel Xeon)."]}